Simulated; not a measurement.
{"formula": "Sr2Pt4InBi3", "space_group": "P-4m2", "property": "plasma frequency and Fermi velocity", "method": {"name": "r²SCAN+rVV10", "program": "The DFT code and BoltzTraP2 26.3.1", "known_error": "In our tests on 28 metals, its plasma frequencies missed the measured ones by 13% in the median and were mostly too high, most of all in the magnets Fe and FeSn, at 1.7 and 2.6 times the measured."}, "notes": ["BoltzTraP2 interpolated the bands from 92 irreducible k-points. The sums over the Fermi surface are at 300 K, without spin–orbit coupling. The plasma frequency is Drude's, unscreened. All electrons are taken to have one mean free path λ, which isn't calculated. Correlations that make electrons heavier are left out."], "structure": {"cell": {"a": 4.773, "c": 10.805}, "sites": [["Sr", "2g", 0, 0.5, 0.2389], ["Pt", "1a", 0, 0, 0], ["Pt", "1b", 0.5, 0.5, 0], ["Pt", "2g", 0, 0.5, 0.6238], ["In", "1c", 0.5, 0.5, 0.5], ["Bi", "1d", 0, 0, 0.5], ["Bi", "2g", 0, 0.5, 0.8735]], "relaxed_in": "r²SCAN+rVV10", "starting_structure": "a calculated one from the Alexandria database"}, "values": {"plasma_frequency_eV": 4.04, "rms_fermi_velocity_1e5_m_per_s": 5.42, "resistivity_times_mean_free_path_1e-16_ohm_m2": 17.4, "lowest_plasma_frequency_eV": 2.33, "highest_plasma_frequency_eV": 4.67, "resistivity_times_mean_free_path_along_best_axis_1e-16_ohm_m2": 13.3, "resistivity_times_mean_free_path_along_worst_axis_1e-16_ohm_m2": 46.5}, "ground_state": {"method": "r²SCAN+rVV10", "program": "dft", "energy_above_hull_meV_per_atom": 68, "magnetic_order": "none"}, "notes_on_the_results": {"notes": ["The plasma frequency is 4.67 eV in the ab plane and 2.33 along c, with a root mean square of 4.04. On their own k-mesh, these sums have 0.52 states per eV and atom at the Fermi level.", "The resistivity times λ is 13.3 × 10⁻¹⁶ Ω m² in the ab plane and 46.5 along c, with a harmonic mean of 17.4."]}, "run_times": {"this_property": ["r²SCAN+rVV10 single point with band energies, 3 runs (10 atoms, 192 k-points): from 12 s (bands at 40 k-points) to 38 s (bands at 320 k-points) on 16 vCPUs (AMD EPYC), summing to 66 s.", "BoltzTraP2, band interpolation and Boltzmann transport, 2 runs (10 atoms, 6 bands): 6 s (40 irreducible k-points) and 6 s (92 irreducible k-points) on 4 vCPUs (Intel Xeon).", "Together these used 18 vCPU-minutes."]}}